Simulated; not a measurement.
{"conductor": "Al (fcc)", "boundary": "Σ11 (110) twist boundary", "disorientation_deg": 50.5, "series": ["The resistance of grain boundaries in Al (fcc): twist on (110)", "The resistance of the Σ11 (110) twist boundary in cubic conductors"], "method": "Landauer transmission at zero bias between two semi-infinite perfect crystals, from plane-wave PAW DFT in our DFT code, in r²SCAN, PBEsol and LAK (the meta-GGA of Lebeda, Aschebrock and Kümmel), all on one structure. The junction's potential comes from a slab of 400 atoms, with about 15 Å or more of each crystal, k-points that span 38 Å or more, a Gaussian smearing of 0.1 eV and no search for lower electronic states. Each crystal's potential comes from a bulk run of its own. The plane waves fade out smoothly around 300 eV in r²SCAN, 300 eV in PBEsol and 570 eV in LAK. The conductance per area, G, is averaged over the electrons' energies at 300 K, with the atoms at rest, and is summed over 440 inequivalent k-points in r²SCAN, which the program refined. With G₁ and G₂ the perfect crystals' ballistic conductances, the specific resistance is 1/G − (1/G₁ + 1/G₂)/2, a formula that takes the arriving electrons' directions to be randomised. 1 fΩ m² is 10⁻¹⁵ Ω m². In r²SCAN, PBEsol and LAK we left out the program's second self-consistent run, at 300 K and on refined k-points.", "structure_found_by": "The clean boundary is flat, ordered and at 0 K. 3,717 trials on interatomic potentials, ranked by the learned potential PET-MAD, proposed its forms. r²SCAN relaxed the best in a periodic bicrystal, whose boundaries are about 15 Å apart, and this is the lowest that ended soundly, or the simplest that ties with it. It was then set between two perfect crystals at r²SCAN's lattice, which were held at the offset of that bicrystal's grains, and r²SCAN relaxed the 21 Å between them again, in a slab with about 7 Å or more of each.", "tests": "On 15 ordered grain boundaries in 11 conductors, 25 Å of each crystal in the slab changed the resistance by at most 0.5%. Relaxing a region about 10 Å thicker around each of those boundaries changed its resistance by at most 2%. As a second code, SIESTA with TBtrans repeated 200 of our smaller ordered boundaries in PBEsol, on the same structures and by the same formula. Of those, 95 had a guest, and 183 were drawn at random. It gave no result on 2 more. Our DFT code's whole resistance differed from SIESTA's by a median 1.3%, and by at most 20%.", "lab_check": "This method missed its lab check. As a share of what measured polycrystals show for each boundary crossed, which is itself uncertain by up to twofold, the median resistance of clean coincidence boundaries was about 90% in Al, 20% in Cu and 20% in Ni. Against less certain measurements it was about 50% in Au and 80% in Mo. Aluminium's coherent twin resisted 9 times as much as in its one measurement, in each of two programs. Earlier studies by this method missed too, as real boundaries in bulk metals resisted more than the calculated ones.", "results": {"r²SCAN": {"specific_resistance_fOhm_m2": 0.443, "conductance_per_fOhm_m2": 0.8514, "perfect_crystal's_ballistic_conductance_per_fOhm_m2": 1.37, "percent_of_channels_reflected": 37.7, "percent_that_must_reflect_for_want_of_a_channel_at_the_same_wavevector_of_this_cell": 6.0, "program's_estimate_of_the_k_sum's_error_in_the_conductance_percent": 0.6}, "PBEsol": {"specific_resistance_fOhm_m2": 0.401, "conductance_per_fOhm_m2": 0.9172, "perfect_crystal's_ballistic_conductance_per_fOhm_m2": 1.45, "percent_of_channels_reflected": 36.8, "percent_that_must_reflect_for_want_of_a_channel_at_the_same_wavevector_of_this_cell": 6.0, "program's_estimate_of_the_k_sum's_error_in_the_conductance_percent": 0.7}, "LAK": {"specific_resistance_fOhm_m2": 0.449, "conductance_per_fOhm_m2": 0.8359, "perfect_crystal's_ballistic_conductance_per_fOhm_m2": 1.34, "percent_of_channels_reflected": 37.6, "percent_that_must_reflect_for_want_of_a_channel_at_the_same_wavevector_of_this_cell": 6.0, "program's_estimate_of_the_k_sum's_error_in_the_conductance_percent": 0.7}}, "range_across_methods_as_percent_of_their_mean": 11.3, "resistivity_that_one_such_boundary_across_a_line_every_10_nm_would_add_uOhm_cm": {"r²SCAN": 4.43, "PBEsol": 4.01, "LAK": 4.49}, "copper_calculated_likewise": {"boundary": "Σ11 (110) twist boundary", "specific_resistance_fOhm_m2": {"r²SCAN": 0.222, "PBEsol": 0.22, "LAK": 0.229}, "this_boundary's_over_that": {"r²SCAN": 2.0, "PBEsol": 1.8, "LAK": 2.0}}, "the_boundary": {"about": "In r²SCAN, for the clean boundary in the periodic bicrystal. A bond joins atoms within 3.41 Å. An atom is disturbed if its neighbours lie, as a root mean square, over a tenth of the shortest bond from their places in either grain.", "lattice_constants_A": [3.995, 3.995, 3.995], "energy_J_m2": 0.691, "excess_volume_A3_per_A2": 0.44, "repeat's_area_A2": 124.1, "the_boundary's_plane_is": "no mirror or glide plane", "disturbed_atoms_per_nm2": 40.3, "net_bonds_missing_per_nm2": 14.5, "shortest_distances_A": {"bicrystal": {"Al–Al": 2.61}, "bulk": {"Al–Al": 2.82}}}, "its_electrons": {"method": "r²SCAN", "percent_reflected_at_0.15_eV_below_the_Fermi_level_at_it_and_0.15_eV_above": [36, 38, 38]}, "structure": {"repeat_in_the_plane_A": [[13.2488, 0.0, 0.0], [0.0, 9.3683, 0.0]], "lower_crystal": {"fills_the_heights_below_A": 4.712, "vectors_A": [[-1.2044, -2.555, 0.0], [3.6133, -1.7033, 0.0], [-1.2044, 2.1292, 1.4123]], "atoms_A": [["Al", 9.635, 4.045, 6.83]]}, "atoms_between_A": [["Al", 10.845, 1.916, 5.442], ["Al", 1.201, 0.214, 5.438], ["Al", 4.82, 7.878, 5.439], ["Al", 8.438, 6.174, 5.438], ["Al", 12.043, 4.472, 5.442], ["Al", 2.409, 2.768, 5.437], ["Al", 6.027, 1.063, 5.43], ["Al", 9.638, 8.729, 5.445], ["Al", 0.002, 7.027, 5.445], ["Al", 3.613, 5.326, 5.43], ["Al", 7.232, 3.62, 5.438], ["Al", 9.642, 4.044, 6.851], ["Al", 0.003, 2.345, 6.85], ["Al", 3.614, 0.64, 6.837], ["Al", 7.233, 8.301, 6.851], ["Al", 10.85, 6.602, 6.854], ["Al", 1.202, 4.902, 6.843], ["Al", 4.822, 3.195, 6.836], ["Al", 8.442, 1.487, 6.843], ["Al", 12.043, 9.155, 6.854], ["Al", 2.412, 7.457, 6.851], ["Al", 6.03, 5.749, 6.837], ["Al", 3.613, 5.331, 8.229], ["Al", 6.035, 1.059, 8.23], ["Al", 1.2, 0.218, 8.254], ["Al", 2.409, 2.777, 8.259], ["Al", 10.852, 1.914, 8.265], ["Al", 4.825, 7.879, 8.265], ["Al", 8.449, 6.172, 8.254], ["Al", 12.045, 4.475, 8.265], ["Al", 0.004, 7.035, 8.28], ["Al", 7.24, 3.613, 8.261], ["Al", 9.645, 8.722, 8.28], ["Al", 3.615, 0.645, 9.63], ["Al", 6.037, 5.746, 9.63], ["Al", 4.827, 3.196, 9.64], ["Al", 1.195, 4.912, 9.649], ["Al", 8.458, 1.478, 9.649], ["Al", 0.002, 2.353, 9.683], ["Al", 2.409, 7.469, 9.691], ["Al", 12.039, 9.15, 9.691], ["Al", 10.864, 6.606, 9.69], ["Al", 9.652, 4.036, 9.686], ["Al", 7.245, 8.291, 9.693], ["Al", 3.615, 5.343, 11.018], ["Al", 6.042, 1.052, 11.018], ["Al", 1.197, 0.219, 11.071], ["Al", 8.461, 6.172, 11.069], ["Al", 2.402, 2.784, 11.094], ["Al", 4.83, 7.881, 11.104], ["Al", 7.256, 3.607, 11.1], ["Al", 10.882, 1.909, 11.107], ["Al", 12.025, 4.478, 11.11], ["Al", 0.039, 7.041, 11.171], ["Al", 9.62, 8.714, 11.173], ["Al", 6.042, 5.726, 12.396], ["Al", 3.624, 0.672, 12.4], ["Al", 4.828, 3.201, 12.42], ["Al", 8.446, 1.472, 12.43], ["Al", 1.222, 4.916, 12.433], ["Al", 10.883, 6.618, 12.529], ["Al", 12.031, 9.134, 12.533], ["Al", 0.071, 2.383, 12.574], ["Al", 9.59, 4.007, 12.582], ["Al", 2.516, 7.484, 12.63], ["Al", 7.143, 8.284, 12.64], ["Al", 5.998, 1.205, 13.729], ["Al", 3.678, 5.215, 13.73], ["Al", 8.417, 6.151, 13.797], ["Al", 1.253, 0.248, 13.801], ["Al", 10.875, 1.909, 13.892], ["Al", 12.045, 4.479, 13.901], ["Al", 0.246, 6.919, 14.216], ["Al", 9.44, 8.835, 14.219], ["Al", 6.612, 4.05, 14.618], ["Al", 3.105, 2.327, 14.638], ["Al", 4.118, 9.03, 14.859], ["Al", 5.6, 6.709, 14.87], ["Al", 1.537, 4.495, 15.073], ["Al", 8.162, 1.875, 15.073], ["Al", 10.723, 6.709, 15.275], ["Al", 12.206, 9.03, 15.286], ["Al", 13.218, 2.327, 15.507], ["Al", 9.711, 4.05, 15.528], ["Al", 6.883, 8.835, 15.926], ["Al", 2.829, 6.919, 15.929], ["Al", 4.278, 4.479, 16.244], ["Al", 5.448, 1.909, 16.253], ["Al", 1.822, 0.248, 16.344], ["Al", 7.906, 6.151, 16.348], ["Al", 12.646, 5.215, 16.415], ["Al", 10.325, 1.205, 16.416], ["Al", 9.181, 8.284, 17.505], ["Al", 0.558, 7.484, 17.516], ["Al", 6.734, 4.007, 17.564], ["Al", 3.004, 2.383, 17.572], ["Al", 4.292, 9.134, 17.612], ["Al", 5.441, 6.618, 17.616], ["Al", 1.852, 4.916, 17.712], ["Al", 7.878, 1.472, 17.716], ["Al", 11.496, 3.201, 17.725], ["Al", 12.7, 0.672, 17.745], ["Al", 10.281, 5.726, 17.749], ["Al", 6.704, 8.714, 18.972], ["Al", 3.035, 7.041, 18.974], ["Al", 4.299, 4.478, 19.035], ["Al", 5.441, 1.909, 19.038], ["Al", 9.067, 3.607, 19.045], ["Al", 11.493, 7.881, 19.041], ["Al", 0.673, 2.784, 19.051], ["Al", 7.863, 6.172, 19.076], ["Al", 1.878, 0.219, 19.074], ["Al", 10.282, 1.052, 19.127], ["Al", 12.709, 5.343, 19.127], ["Al", 9.079, 8.291, 20.452], ["Al", 6.672, 4.036, 20.459], ["Al", 5.46, 6.606, 20.456], ["Al", 4.285, 9.15, 20.454], ["Al", 0.665, 7.469, 20.454], ["Al", 3.073, 2.353, 20.462], ["Al", 7.866, 1.478, 20.496], ["Al", 1.88, 4.912, 20.496], ["Al", 11.497, 3.196, 20.505], ["Al", 10.286, 5.746, 20.516], ["Al", 12.708, 0.645, 20.515], ["Al", 6.678, 8.722, 21.865], ["Al", 9.083, 3.613, 21.884], ["Al", 3.07, 7.035, 21.865], ["Al", 4.278, 4.475, 21.88], ["Al", 7.875, 6.172, 21.891], ["Al", 11.499, 7.879, 21.88], ["Al", 5.471, 1.914, 21.88], ["Al", 0.665, 2.777, 21.886], ["Al", 1.875, 0.218, 21.891], ["Al", 10.289, 1.059, 21.916], ["Al", 12.71, 5.331, 21.916], ["Al", 10.293, 5.749, 23.308], ["Al", 0.663, 7.457, 23.295], ["Al", 4.28, 9.155, 23.291], ["Al", 7.881, 1.487, 23.302], ["Al", 11.501, 3.195, 23.31], ["Al", 1.873, 4.902, 23.302], ["Al", 5.473, 6.602, 23.291], ["Al", 9.091, 8.301, 23.294], ["Al", 12.709, 0.64, 23.308], ["Al", 3.072, 2.345, 23.295], ["Al", 6.682, 4.044, 23.294], ["Al", 7.885, 6.174, 24.707], ["Al", 11.503, 7.878, 24.706], ["Al", 1.873, 0.214, 24.707], ["Al", 5.478, 1.916, 24.703], ["Al", 9.092, 3.62, 24.707], ["Al", 12.71, 5.326, 24.716], ["Al", 3.072, 7.027, 24.701], ["Al", 6.686, 8.729, 24.7], ["Al", 10.297, 1.063, 24.715], ["Al", 0.666, 2.768, 24.708], ["Al", 4.28, 4.472, 24.703]], "upper_crystal": {"fills_the_heights_above_A": 25.433, "vectors_A": [[1.2044, -2.555, 0.0], [3.6133, 1.7033, 0.0], [-2.4089, 0.4258, 1.4123]], "atoms_A": [["Al", 12.71, 5.323, 21.903]]}}, "run_times": ["r²SCAN relaxation between two leads, in our DFT code (268 atoms): 110 s on 32 vCPUs (AMD EPYC 9755).", "r²SCAN transmission in our DFT code (400 atoms): 440 s on one H100.", "PBEsol transmission in our DFT code (400 atoms): 412 s on one H100.", "LAK transmission in our DFT code (400 atoms): 660 s on one H100."]}